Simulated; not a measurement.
{"formula": "Pd6PtAg", "space_group": "P4/mmm", "property": "plasma frequency and Fermi velocity", "method": {"name": "r²SCAN", "program": "The DFT code and BoltzTraP2 26.3.1", "known_error": "In our tests on 28 metals, its plasma frequencies missed the measured ones by 13% in the median and were mostly too high, most of all in the magnets Fe and FeSn, at 1.7 and 2.6 times the measured."}, "notes": ["BoltzTraP2 interpolated the bands from 7140 irreducible k-points. The sums over the Fermi surface are at 300 K, without spin–orbit coupling. The plasma frequency is Drude's, unscreened. All electrons are taken to have one mean free path λ, which isn't calculated. Correlations that make electrons heavier are left out.", "These are the figures of the magnetic order that is given, and can change much with that order.", "The remaining notes are on the crystal's structure and ground state.", "The magnetic orders were compared without spin–orbit coupling, which is strong on Pt, and can change which is lowest."], "caution": "The crystal's structure or ground state is in some doubt; see the notes after the results.", "values": {"plasma_frequency_eV": 4.89, "rms_fermi_velocity_1e5_m_per_s": 3.58, "resistivity_times_mean_free_path_1e-16_ohm_m2": 9.83, "lowest_plasma_frequency_eV": 4.28, "highest_plasma_frequency_eV": 5.17, "resistivity_times_mean_free_path_along_best_axis_1e-16_ohm_m2": 9.05, "resistivity_times_mean_free_path_along_worst_axis_1e-16_ohm_m2": 11.9, "spin_polarisation_of_current_percent": 14}, "structure": {"cell": {"a": 3.931, "c": 7.894}, "sites": [["Pd", "1a", 0, 0, 0], ["Pd", "1b", 0, 0, 0.5], ["Pd", "4i", 0, 0.5, 0.2461], ["Pt", "1c", 0.5, 0.5, 0], ["Ag", "1d", 0.5, 0.5, 0.5]], "relaxed_in": "r²SCAN", "starting_structure": "a calculated one from the Alexandria database"}, "ground_state": {"method": "r²SCAN", "program": "dft", "energy_above_hull_meV_per_atom": 18, "magnetic_order": "ferromagnetic"}, "notes_on_the_results": {"notes": ["The plasma frequency is 5.17 eV in the ab plane and 4.28 along c, with a root mean square of 4.89.", "The resistivity times λ is 9.05 × 10⁻¹⁶ Ω m² in the ab plane and 11.9 along c, with a harmonic mean of 9.83.", "The mean plasma frequency is 3.69 eV for the majority spin and 3.21 eV for the minority spin, which add in squares. In these sums the two spins have 0.19 and 0.90 states per eV and atom, with root-mean-square velocities of 6.51 and 2.58 × 10⁵ m/s. With one relaxation time, the current's spin polarisation is 14%, in favour of the majority spin.", "The remaining notes are on the crystal's structure and ground state.", "The crystal lies 18 meV per atom above another structure of this formula, one built by analogy with a form of Pd₆PtCu, in space group Fm-3m.", "DFT often gives a metal weak moments that the real one lacks, so this one's may not be real."]}, "run_times": {"this_property": ["r²SCAN single point with band energies, 32 runs (8 atoms, 810 k-points, spin-polarised): from 11 s (bands at 72 k-points) to 42 s (bands at 320 k-points) on 16 vCPUs, summing to 12 min.", "BoltzTraP2, band interpolation and Boltzmann transport, 5 runs (8 atoms, 23 bands): from 21 s (72 irreducible k-points) to 80 s (2,601 irreducible k-points) on 4 vCPUs (Intel Xeon), summing to 3.5 min.", "BoltzTraP2, band interpolation and Boltzmann transport (8 atoms, 23 bands, 7,140 irreducible k-points): 4.9 min on 32 vCPUs (AMD EPYC).", "Together these used 6.1 vCPU-hours."]}}